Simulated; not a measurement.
{"formula": "MnCr2O4", "space_group": "Fd-3m", "property": "lattice thermal conductivity", "of": {"temperature_K": 300}, "method": {"name": "the phonons' Boltzmann equation with three-phonon, four-phonon and isotope scattering but none by spins, and wave-like tunnelling between branches, on forces from r²SCAN+U", "program": "The DFT code, phono3py 4.13 and FourPhonon 1.3, with our own scripts for the force constants", "known_error": "In our test of r²SCAN near 300 K on 44 crystals that are bonded in three dimensions, it lay typically 13% above single crystals' measured values and 50% above polycrystals', and one in ten was off by a factor of 2. None of those was a metal or a magnet, or held hydrogen."}, "notes": ["The crystal is taken as perfectly ordered, and any mixing of its elements on one kind of site, as in a solid solution, would usually lower the conductivity, and greatly if their masses differ widely.", "The conductivity is a mean over directions, for the perfect lattice as it is at 0 K, whether or not that survives to this temperature.", "The force constants were fitted to the forces in 44 randomly displaced supercells, with Born charges found by perturbation theory with PBEsol+U, on the crystal as relaxed in that, with a U of 2.8 eV on Cr and 3.9 eV on Mn.", "The forces are those of the ferrimagnetic state that was calculated, at 0 K. Heat that the spins carry is left out, and so is their scattering of phonons. That scattering would lower the lattice's part, above all where the spins are disordered. In our test at 300 K, MnF₂, MnO and MnTe, and NiO and Fe₂O₃ with a U, came out at 0.7 to 1.4 times their measured conductivities, but Cr₂O₃ at 3.4 times.", "The strongest bonds set the cubic forces' share, which says little of a loosely held atom.", "The carriers' medians are weighted by the heat that each mode carries, and that of the free path needn't be the product of the other two. These medians follow whichever modes still carry the heat, so more scattering can raise them.", "Branches are counted from the lowest at each wavevector.", "The phonons' mesh has 729 wavevectors, and a listed mode's share of the heat is that of all its equivalent wavevectors together. The modes nearest Γ also stand for the longer waves that the mesh misses, so their shares, and those of the lowest frequencies, depend on the mesh.", "Tunnelling between branches is in the conductivity, and is left out of the shares of the heat and of the medians.", "The grains' walls are taken to scatter every phonon.", "The heat capacity and the diffusivity too are the vibrations' alone.", "Wavevectors q are in the reciprocal axes of the conventional cell.", "The remaining notes are on the crystal's structure and ground state.", "In our tests on oxides, the gap in r²SCAN with a U missed measured ones by 0.5 eV on average, and was about as often too wide as too narrow.", "r²SCAN+U can choose the wrong magnetic order, or give one to a crystal that really has none."], "caution": "The crystal's structure or ground state is in some doubt; see the notes after the results.", "structure": {"origin_choice": 2, "cell": {"a": 8.45}, "sites": [["Mn", "8a", 0.125, 0.125, 0.125], ["Cr", "16d", 0.5, 0.5, 0.5], ["O", "32e", 0.2641, 0.2641, 0.2641]], "relaxed_in": "r²SCAN+U (U = 1.7 eV on Mn and 1 eV on Cr)", "starting_structure": "a measured one from the Crystallography Open Database"}, "values": {"conductivity_W_per_m_K": 36, "isotopically_pure_conductivity_W_per_m_K": 36, "conductivity_in_100_nm_grains_W_per_m_K": 16, "frequency_below_which_heat_is_carried_in_100_nm_grains_cm-1": {"50%": 125, "90%": 294}, "percent_of_heat_by_the_lowest_three_branches_in_100_nm_grains": 58, "lattice_thermal_diffusivity_mm2_per_s": 13, "isochoric_heat_capacity_MJ_per_m3_K": 2.82, "heat_carriers": {"median_free_path_nm": 160, "median_speed_km_per_s": 3.8, "median_lifetime_ps": 29, "percent_of_heat_capacity_that_carries_half_the_heat": 1.0}, "frequency_below_which_heat_is_carried_cm-1": {"50%": 82, "90%": 254}, "percent_of_heat_by_frequency_cm-1": {"0 to 50": 13, "50 to 100": 45, "100 to 150": 21, "150 to 200": 4, "200 to 250": 7, "250 to 300": 6, "over 300": 4}, "percent_of_heat_by_branch": {"1": 23, "2": 32, "3": 24, "4": 1, "5": 1, "6": 1, "7 to 42": 18}, "modes_that_carry_the_most_heat": [{"branch": 3, "at": "q = (1/9, 1/9, 1/9)", "equivalent_wavevectors": 8, "frequency_cm-1": 60, "speed_km_per_s": 7.8, "lifetime_ps": 100, "percent_of_heat": 9.6}, {"branch": 2, "at": "q = (2/9, 2/9, 0)", "equivalent_wavevectors": 12, "frequency_cm-1": 53, "speed_km_per_s": 4.2, "lifetime_ps": 130, "percent_of_heat": 4.3}, {"branch": 2, "at": "q = (1/3, 1/9, 1/9)", "equivalent_wavevectors": 24, "frequency_cm-1": 58, "speed_km_per_s": 3.9, "lifetime_ps": 89, "percent_of_heat": 4.3}, {"branch": 3, "at": "q = (1/3, 1/9, 1/9)", "equivalent_wavevectors": 24, "frequency_cm-1": 107, "speed_km_per_s": 6.9, "lifetime_ps": 25, "percent_of_heat": 3.8}, {"branch": 1, "at": "q = (1/3, 1/9, 1/9)", "equivalent_wavevectors": 24, "frequency_cm-1": 55, "speed_km_per_s": 4.1, "lifetime_ps": 59, "percent_of_heat": 3.3}, {"branch": 3, "at": "q = (2/9, 0, 0)", "equivalent_wavevectors": 6, "frequency_cm-1": 63, "speed_km_per_s": 7.1, "lifetime_ps": 60, "percent_of_heat": 3.2}, {"branch": 1, "at": "q = (1/9, 1/9, 1/9)", "equivalent_wavevectors": 8, "frequency_cm-1": 27, "speed_km_per_s": 3.5, "lifetime_ps": 170, "percent_of_heat": 3.2}, {"branch": 2, "at": "q = (1/9, 1/9, 1/9)", "equivalent_wavevectors": 8, "frequency_cm-1": 27, "speed_km_per_s": 3.5, "lifetime_ps": 170, "percent_of_heat": 3.2}], "heat_capacity_weighted_anharmonic_linewidth_percent_of_frequency": 0.51, "cubic_forces_at_classical_thermal_displacements_percent_of_harmonic": 15, "four_phonon_percent_of_heat_carrying_phonons_scattering": 4, "tunnelling_percent_of_conductivity": 1}, "ground_state": {"method": "r²SCAN+U", "program": "dft", "energy_above_hull_meV_per_atom": 0, "magnetic_order": "ferrimagnetic"}, "notes_on_the_results": {"notes": ["The conductivity would be 4% higher without four-phonon scattering, and unchanged in the relaxation-time approximation.", "Our own correction for the longest sound waves, which phono3py's mesh samples poorly, gives 13% of the conductivity.", "Tunnelling isn't calculated again for the mean values without four-phonon scattering, with one isotope of each element and in grains, but is held at 0.54 W/(m K).", "By the fitted force constants, the lowest optical mode at Γ is 193 cm⁻¹, with 93% of its kinetic energy on Mn; and the lowest mode of the waves that double the cell, at L, is 98 cm⁻¹, moving the atoms mostly across the wavevector, with 49% of its kinetic energy on Cr, 29% on O and 22% on Mn.", "A separate calculation of its harmonic spectrum, by frozen waves, found no imaginary mode at its own wavevectors.", "The remaining notes are on the crystal's structure and ground state.", "The lowest calculated mixture of competing phases rests on the fitted energy of Cr, with which that metal's compounds are usually off by 0.1 eV for each of its atoms, and seldom by over 0.3. Alloys and other metal-rich compounds of Cr are left out in r²SCAN+U, and one of them might lower the mixture."]}, "run_times": {"this_property": ["Drawing of randomly displaced supercells: 1 s on 4 vCPUs (AMD EPYC).", "r²SCAN+U single point, 48 runs (spin-polarised): from 11 s (42 atoms, 2×2×2 k-mesh) to 35 s (70 atoms, 9 k-points) on 16 vCPUs (AMD EPYC), summing to 15 min.", "PBEsol+U single point, 2 runs (14 atoms, spin-polarised): 4 s (4×4×4 k-mesh) and 12 s (7×7×7 k-mesh) on 4 vCPUs (AMD EPYC).", "PBEsol+U relaxation (14 atoms, 4×4×4 k-mesh, spin-polarised, 5 steps): 10 s on 4 vCPUs (AMD EPYC).", "PBEsol+U single point with band energies, 3 runs (14 atoms, 7×7×7 k-mesh, spin-polarised): from 16 s (bands at 18 k-points) to 20 s (bands at 27 k-points) on 4 vCPUs (AMD EPYC), summing to 53 s.", "PBEsol+U DFPT permittivity and Born charges with their ground state (14 atoms, 5×5×5 k-mesh, spin-polarised): 35 s on 16 vCPUs (AMD EPYC).", "phono3py and FourPhonon, phonon Boltzmann transport with three-phonon scattering and randomly sampled four-phonon processes, after a fit of force constants to given forces (14 atoms, 729 three-phonon q-points): 99 s on 16 vCPUs (AMD EPYC).", "Together these used 4.6 vCPU-hours."]}}